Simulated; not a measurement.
{"formula": "ZrPd3Au3", "space_group": "P6_3/m", "property": "Bader charges", "method": {"name": "r²SCAN, with Bader's analysis of the density", "program": "our DFT code", "known_error": "In our tests on over 100 crystals, our DFT code's and VASP's mean charges of an element differed by 0.01 e in the median, and by about 0.3 e at most, in perchlorates, where our DFT code's match a calculation with all the electrons."}, "notes": ["A Bader charge is not an oxidation state: in a salt it's usually smaller, and in an alloy it also counts how the atoms share the space.", "Our own script averages the atoms' charges, and gives any maximum of the density on a bond between two like atoms of a non-metal or metalloid to those atoms.", "Electrons between the atoms, as in an electride, count as an atom's unless the density has a maximum there.", "The values leave out spin–orbit coupling."], "values": {"mean_charges_e": {"Zr": 1.89, "Pd": -0.12, "Au": -0.51}, "mean_basin_volumes_Å3": {"Zr": 12.4, "Pd": 16.3, "Au": 18.8}}, "structure": {"cell": {"a": 7.554, "c": 4.762}, "sites": [["Zr", "2c", "1/3", "2/3", 0.25], ["Pd", "6h", 0.052, 0.2438, 0.25], ["Au", "6h", 0.4662, 0.3706, 0.25]], "relaxed_in": "r²SCAN", "starting_structure": "a calculated one from the Alexandria database"}, "ground_state": {"method": "r²SCAN", "program": "our DFT code", "energy_above_hull_meV_per_atom": 75, "magnetic_order": "none"}, "run_times": {"this_property": ["Our DFT code, r²SCAN single point with Bader charges (14 atoms, 539 k-points): 15 s on 16 vCPUs (Intel Xeon)."]}}